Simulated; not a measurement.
{"formula": "Ag5ZnGa6", "space_group": "C2/m", "property": "electric field gradients and quadrupole couplings", "method": {"name": "r²SCAN", "program": "dft", "known_error": "In our tests on 74 crystals, 83 quadrupole couplings of various elements lay typically 10% from the measured ones, and within 25% four times in five, though small ones can be far off."}, "notes": ["The gradients are for atoms at rest. Vzz is the tensor's principal value of largest size. A coupling is the size of eQVzz/h, for the isotope's tabulated quadrupole moment Q (Stone, IAEA, INDC(NDS)-0833, 2021). A site's number counts its element's sites in the structure's order."], "caution": "Some of these results are doubtful; see the notes after them.", "structure": {"cell": {"a": 8.993, "b": 8.861, "c": 5.193, "beta": 101.75}, "sites": [["Ag", "2a", 0, 0, 0], ["Ag", "4g", 0, 0.3326, 0], ["Ag", "4h", 0, 0.1682, 0.5], ["Zn", "2d", 0, 0.5, 0.5], ["Ga", "4i", 0.252, 0, 0.7521], ["Ga", "8j", 0.2473, 0.3365, 0.7458]], "relaxed_in": "r²SCAN", "starting_structure": "a calculated one from the Alexandria database"}, "values": {"sites": {"Ag1": {"Vzz_1e21_V_per_m2": -2.02, "asymmetry": 0.43}, "Ag2": {"Vzz_1e21_V_per_m2": -2.34, "asymmetry": 0.59}, "Ag3": {"Vzz_1e21_V_per_m2": -1.83, "asymmetry": 0.11}, "Zn": {"Vzz_1e21_V_per_m2": -3.1, "asymmetry": 0.39, "isotope": "67Zn", "quadrupole_coupling_size_MHz": 9.13, "highest_NQR_line_MHz": 2.66}, "Ga1": {"Vzz_1e21_V_per_m2": -5.17, "asymmetry": 0.02, "Vzz_axis": "at 34° to its shortest bond (to Ag)", "isotope": "69Ga", "quadrupole_coupling_size_MHz": 21.4, "highest_NQR_line_MHz": 10.7}, "Ga2": {"Vzz_1e21_V_per_m2": -4.78, "asymmetry": 0.34, "Vzz_axis": "at 37° to its shortest bond (to Zn)", "isotope": "69Ga", "quadrupole_coupling_size_MHz": 19.8, "highest_NQR_line_MHz": 10.1}}}, "ground_state": {"method": "r²SCAN", "program": "dft", "energy_above_hull_meV_per_atom": 75, "magnetic_order": "none"}, "notes_on_the_results": {"notes": ["By Löwdin's projections, Ga1's p orbital along the axis of Vzz holds 0.97 electrons, and the two across it 0.67 each on average; Ga2's p orbital along the axis of Vzz holds 0.97 electrons, and the two across it 0.67 each on average. These counts move charge from anions to cations, so they compare only between sites with like neighbours, and to about 0.03 electron. In our tests such counts followed large changes of a gradient, but not always those of about 10%.", "At Ag1, Ag2, Ag3 and Zn, a coarser mesh of k-points may change the gradient by up to a quarter, or by 0.04 × 10²¹ V/m² where it is small."]}, "run_times": {"this_property": ["r²SCAN single point with electric field gradients, 2 runs (12 atoms): 17 s (480 k-points) and 27 s (1,008 k-points) on 16 vCPUs (AMD EPYC).", "r²SCAN single point (12 atoms, 480 k-points): 28 s on 16 vCPUs (AMD EPYC).", "Together these used 19 vCPU-minutes."]}}